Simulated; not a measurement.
{"formula": "Na4P4O8N4H4·2H2O", "space_group": "C2/c", "property": "surface energy and band edges", "of": {"face": "(1 0 0)", "termination": "half a plane of Na2H2, with O at 0.65 Å beneath it as cut"}, "method": {"name": "r²SCAN on a slab, with HSE06 for the band edges that are marked so", "program": "dft", "known_error": "In our tests on ten faces, ionisation energies were on average 0.4 eV off in HSE06 and 0.8 in r²SCAN, and up to 1.1 and 1.7 too low (MgO), and seven faces' affinities 0.3 and 0.4 eV off on average, and up to 0.9 and 1.2; the surface energy is untested."}, "notes": ["The band edges are the crystal's own, and leave out the face's states in the gap.", "The cut leaves half of one plane on each side, and a face that ends in a whole plane can have very different values.", "The cut breaks 15.0 Na–O (2.29 to 2.41 Å) bonds per nm², besides 5.0 H···O (1.93 Å) hydrogen bonds, for the two new faces together.", "The slab is bare and stoichiometric. A learned potential (PET-OMat) chose its cut and starting positions, from which r²SCAN relaxed it, with its middle held. A reconstruction may have been missed.", "The remaining notes are on the crystal's structure and ground state.", "The gap in r²SCAN is typically 20 to 30% too narrow, by our tests."], "caution": "Some of these results are doubtful; see the notes after them.", "values": {"surface_energy_J_per_m2": 0.4, "ionisation_energy_eV": 5.93, "electron_affinity_eV": 0.58, "ionisation_energy_hse06_eV": 6.69, "electron_affinity_hse06_eV": 0.26, "filled_surface_states_above_valence_top_eV": 0.15, "tensile_surface_stress_averaged_over_directions_N_per_m": 0.5, "outer_atoms_move_out_from_slab_middle_A": {"Na": -0.94, "H": -0.12}}, "structure": {"cell": {"a": 22.196, "b": 5.136, "c": 15.615, "beta": 134.16}, "sites": [["Na", "8f", 0.0962, 0.1573, 0.1051], ["Na", "8f", 0.2455, 0.4267, 0.0949], ["P", "8f", 0.0544, 0.3363, 0.4224], ["P", "8f", 0.1191, 0.4618, 0.312], ["O", "8f", 0.0226, 0.086, 0.4287], ["O", "8f", 0.1163, 0.4933, 0.536], ["O", "8f", 0.1541, 0.2897, 0.8827], ["O", "8f", 0.1718, 0.3124, 0.301], ["O", "8f", 0.2069, 0.1438, 0.7136], ["N", "8f", 0.0256, 0.462, 0.6755], ["N", "8f", 0.0988, 0.2567, 0.3724], ["H", "8f", 0.0127, 0.2687, 0.6554], ["H", "8f", 0.1063, 0.0627, 0.3678], ["H", "8f", 0.1734, 0.2869, 0.6562], ["H", "8f", 0.2496, 0.1158, 0.7122]], "relaxed_in": "r²SCAN", "starting_structure": "a calculated one from the Materials Project", "slab": {"atoms": 180, "thickness_A": 23.9, "surface_cell": {"a": 5.14, "b": 15.61, "gamma": 90.0}}}, "ground_state": {"method": "r²SCAN", "program": "dft", "energy_above_hull_meV_per_atom": 37, "magnetic_order": "none"}, "notes_on_the_results": {"notes": ["Relaxing moves Na atoms by up to 1.9 Å, so the values are of a face that has rearranged, and may no longer end as it was cut.", "Another cut of this face gives 0.38 J/m²."]}, "run_times": {"this_property": ["The learned potential PET-OMat, first guess at the structure, which DFT may not use (60 atoms): 12 s on 4 vCPUs (Intel Xeon).", "The learned potential PET-OMat, screening and relaxations of candidate slabs, 5 runs: from 8 s (at most 128 atoms) to 25 min (at most 200 atoms, 9 faces) on 16 vCPUs, summing to 46 min.", "r²SCAN relaxation in a fixed cell, 8 runs (cell with vacuum): from 78 s (120 atoms, 8 k-points, 7 steps) to 6.4 min (300 atoms, 4 k-points, 11 steps) on 16 vCPUs, summing to 19 min.", "r²SCAN single point, 15 runs: from 10 s (60 atoms, 32 k-points) to 2.6 min (300 atoms, 4 k-points, cell with vacuum) on 16 vCPUs, summing to 11 min.", "r²SCAN single point with band energies, 6 runs: from 9 s (60 atoms, 24 k-points, bands at 1 k-point) to 6.9 min (300 atoms, 4 k-points, bands at 14 k-points, cell with vacuum) on 16 vCPUs, summing to 14 min.", "HSE06 single point (60 atoms, 16 k-points): 23 s on 32 vCPUs (AMD EPYC).", "HSE06 single point, 4 runs (cell with vacuum): from 1.8 min (120 atoms, 3 k-points) to 17 min (180 atoms, 4 k-points) on 16 vCPUs, summing to 23 min.", "Together these used 30 vCPU-hours.", "These runs were for 4 cuts of its faces together."]}}